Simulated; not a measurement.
{"title": "the first reaction of F₂ near the Si–Ge back bond of (*Ge)₂SiF₂, on Si₀.₅Ge₀.₅(100)-(2×1), with one F on each dimer atom (after 1 F₂), at site 4", "sort": "an etchant's first reaction at a bond", "process": "chemical etching, by neutral molecules or atoms in a vacuum, with no ions, light or solvent", "equation": "the surface + F₂(g) → F (on a further Ge41) + F (on its neighbour Ge46 and a further Ge54), with the surface's Ge46–Ge54 parted", "notation": "A star marks an atom that is bound to the rest of the solid, a dot a dangling bond, and (g) one molecule or atom in the gas.", "surface": "Si₀.₅Ge₀.₅(100)-(2×1), with one F on each dimer atom. It was made from the H-ended face, with F in place of each H. The surface had already been through (*Ge)₂(*GeF)SiF + F₂(g) → (*Ge)₂SiF₂ + *GeF₂. Each earlier step gave the lowest such product that a search found, whatever its barrier.", "molecules": ["F₂, fluorine"], "method": {"slab": "The slab was cut from the bulk crystal, with 7 atomic layers and an H-capped back. The lowest 2 layers and their H are held. For this record DFT relaxed all but the 32 held atoms of the slab's 82 (Ge₂₈Si₂₈H₁₆F₁₀), in a periodic cell of 11.07 by 11.07 Å at 90° (1.22 nm²) that is 27.5 Å high.", "dft": "Plane-wave PAW DFT, with a cutoff of 570 eV (around which the plane waves fade out), a 2×2 mesh of k-points shifted from Γ by 0.5 and 0.5 of a step, Gaussian smearing of 0.01 eV and a dipole correction. Each gas is one molecule in a box, at the same cutoff. Structures were converged on r²SCAN+rVV10's own forces, to 0.03 eV/Å unless a doubt says otherwise, by our optimiser, in which a learned potential only chooses the next point. Each energy is then a single point with a search for lower electronic states, magnetic ones included. The values in HSE06-D3(BJ), rev-vdW-DF2 and RPBE are such single points on r²SCAN+rVV10's structures, and not those methods' own minima or saddles. RPBE has no dispersion term, so can put a state that dispersion binds, as it does a large adsorbed molecule, far too high.", "search": "Paths were searched with the potential PET-MAD (PET-MAD-S 1.6, learned from r²SCAN without spin), with D3(BJ) added. From 5 choices of reacting atoms it relaxed 108 poses with the bonds half made, tried to climb from 20 of them to saddles, and drove the bonds from 10 other starts, and found 10 paths, repeats included. The choices were of these sorts: end on; side on. 3 of the lowest paths were then tried in DFT. The record gives one that runs downhill from the gas if there is one, and otherwise the lowest, preferring those without side reactions. Each saddle has a negative curvature in DFT, and was followed down on both sides. A lower path, or another reaction altogether, may exist. Any barrier between the gas and the path's start wasn't searched for in DFT. Beside those counts, a second search from 40 new starts, with another learned potential, offered DFT no further path. Paths that begin after some other reaction were refused.", "zero_point_terms": "They are harmonic, from the vibrations of 8 atoms at and around the reacting bonds, with all the others held.", "warnings": "The optimiser's points go through the program's interface for dynamics, which can warn of a trajectory's energy whenever the search jumps to an unrelated structure. A real change of electronic state at a given structure shows against its single point, and is then listed as a doubt."}, "known_errors": ["Where 17 saddles from the same search were set against experiments, mostly for small molecules on silicon and metals, r²SCAN+rVV10's energy from the gas was off by 0.38 eV on average (70% of their mean size), and too low in 16. Against seven measured activation energies of eliminations from silanes, halodisilanes and germanes in the gas, r²SCAN+rVV10 with zero-point terms was off by 0.18 eV on average (8%), and missed our mark on the changes between like reactions (0.28 eV off, or about 100% of their mean size). On those molecules ωB97M-V (7%) and CCSD(T) (5%) met our marks. The highest step of one atom's removal didn't predict the measured activation energies of eight whole etches of Si and SiO₂, and missed our mark. Three of those, all by halogens or their atoms, had a stage for which no path to a stable product was found, and the other five were off by 0.8 eV on average (about 80%).", "In a random 44 steps with a whole barrier, a harder search from another seed moved that by a mean 0.04 eV (3%), and lowered no highest saddle by over 0.05 eV, but in two it found only a barrier 0.3 or 0.5 eV (5 or 48%) higher. Of eight with a partial or stray path, it lowered one by 1.05 eV (75% of those barriers' mean). Of 11 with no barrier, it gave a saddle in one. ", "Energies are electronic ones, extrapolated to no smearing, with no zero-point, thermal or entropy terms and no spin–orbit coupling. They hold for this slab and coverage, and the slab's size wasn't varied for this case.", "A surface that earlier steps prepared may not be in its lowest form. ", "Only this bond was searched, so the etchant may react more easily at another. "], "doubts": ["The alloy is one random arrangement, with each layer half Ge and every dimer Si–Ge, whereas Ge gathers at a real face.", "Some of these results are doubtful; see the notes after them."], "reacting_bonds": {"mechanism_searched": "A search for the cleavage of just this bond found no path from the whole etchant and surface. So this one asked only for one F–F bond's parting beside it, and the equation tells what followed.", "how_the_search_began": "end on", "bonds_to_break": ["F83–F84"], "pairs_that_the_search_drew_together": ["Ge46–F83"]}, "outcome": "One saddle was found on the path.", "values": [{"quantity": "barrier", "definition": "The energy of the saddle less that of the path's start.", "eV": {"r²SCAN+rVV10": 0.05, "HSE06-D3(BJ)": 0.08, "rev-vdW-DF2": 0.04, "RPBE": 0.1}, "agreement": "The slab's 3 methods with dispersion span 0.04 eV.", "zero_point_term_to_add_eV": {"r²SCAN+rVV10": -0.02}}, {"quantity": "saddle's energy from the gas", "definition": "The energy of the saddle less that of the reactants apart. It's negative where the saddle lies below the gas's level.", "eV": {"r²SCAN+rVV10": -0.19, "HSE06-D3(BJ)": 0.04, "rev-vdW-DF2": -0.1, "RPBE": 0.28}, "agreement": "The slab's 3 methods with dispersion disagree on the sign, and span 0.23 eV, or 121% of r²SCAN+rVV10's value. RPBE, without dispersion, has the opposite sign to r²SCAN+rVV10.", "zero_point_term_to_add_eV": {"r²SCAN+rVV10": 0.01}}, {"quantity": "reverse barrier", "definition": "The energy of the saddle less that of the path's end.", "eV": {"r²SCAN+rVV10": 4.49, "HSE06-D3(BJ)": 4.32, "rev-vdW-DF2": 4.37, "RPBE": 4.07}, "agreement": "The slab's 3 methods with dispersion span 0.17 eV, or 4% of r²SCAN+rVV10's value.", "zero_point_term_to_add_eV": {"r²SCAN+rVV10": -0.03}}, {"quantity": "largest rise", "definition": "Each method's own largest rise from one state to a later one, between the reactants and the products, among the states that it calculated. In r²SCAN+rVV10 it's from the path's start to the saddle.", "eV": {"r²SCAN+rVV10": 0.05, "HSE06-D3(BJ)": 0.08, "rev-vdW-DF2": 0.04, "RPBE": 0.28}, "agreement": "The slab's 3 methods with dispersion span 0.04 eV.", "zero_point_term_to_add_eV": {"r²SCAN+rVV10": -0.02}}, {"quantity": "adsorption energy", "definition": "The energy of the path's start less that of the reactants apart. It's negative where the gas binds, before it reacts. Only places near the reacting sites were searched.", "eV": {"r²SCAN+rVV10": -0.23, "HSE06-D3(BJ)": -0.04, "rev-vdW-DF2": -0.14, "RPBE": 0.19}, "agreement": "The slab's 3 methods with dispersion agree on the sign, and span 0.19 eV, or 83% of r²SCAN+rVV10's value. RPBE, without dispersion, has the opposite sign to r²SCAN+rVV10.", "zero_point_term_to_add_eV": {"r²SCAN+rVV10": 0.02}}, {"quantity": "reaction energy", "definition": "The energy of the path's end less that of the reactants apart. It's negative where the step releases energy. The product is the minimum in which this path ends, and may not be the lowest.", "eV": {"r²SCAN+rVV10": -4.68, "HSE06-D3(BJ)": -4.28, "rev-vdW-DF2": -4.48, "RPBE": -3.79}, "agreement": "The slab's 3 methods with dispersion agree on the sign, and span 0.40 eV, or 9% of r²SCAN+rVV10's value. RPBE, without dispersion, has the same sign as r²SCAN+rVV10.", "zero_point_term_to_add_eV": {"r²SCAN+rVV10": 0.03}}], "rate_constants": {"about": "log₁₀ of rates in s⁻¹ over one saddle at one site, by harmonic transition-state theory. Each takes its method's energies, and r²SCAN+rVV10's quantum vibrations of the atoms that the zero-point terms cover, with those under 50 cm⁻¹ raised to that. The spread is that of the methods with dispersion. It isn't the whole error, since tunnelling, other paths, anharmonic motion and the other atoms' entropy are left out. None is given where a barrier is too low for the theory, or from a molecule that the method binds by under 3kT. They haven't been checked against measurements, and aren't rates of growth or etching.", "tables": [{"of": "From the gas over the saddle. It's for a free site and an ideal gas at 1 Torr, and holds while adsorbed molecules mostly desorb again. None is given where they would mostly fill the site.", "rates": [{"celsius": 25, "log10_per_second": {"r²SCAN+rVV10": null, "HSE06-D3(BJ)": 2.0, "rev-vdW-DF2": 4.4, "RPBE": -2.1}}, {"celsius": 250, "log10_per_second": {"r²SCAN+rVV10": 4.8, "HSE06-D3(BJ)": 2.6, "rev-vdW-DF2": 4.0, "RPBE": 0.3}, "spread_in_decades": 2.2}, {"celsius": 600, "log10_per_second": {"r²SCAN+rVV10": 4.4, "HSE06-D3(BJ)": 3.1, "rev-vdW-DF2": 3.9, "RPBE": 1.7}, "spread_in_decades": 1.3}]}, {"of": "Backwards from the path's end over the saddle.", "rates": [{"celsius": 25, "log10_per_second": {"r²SCAN+rVV10": -62.3, "HSE06-D3(BJ)": -59.4, "rev-vdW-DF2": -60.3, "RPBE": -55.2}, "spread_in_decades": 2.9}, {"celsius": 250, "log10_per_second": {"r²SCAN+rVV10": -29.6, "HSE06-D3(BJ)": -28.0, "rev-vdW-DF2": -28.5, "RPBE": -25.6}, "spread_in_decades": 1.6}, {"celsius": 600, "log10_per_second": {"r²SCAN+rVV10": -12.3, "HSE06-D3(BJ)": -11.3, "rev-vdW-DF2": -11.6, "RPBE": -9.8}, "spread_in_decades": 1.0}]}]}, "notes": ["In the potential, 7 of the 10 paths that were found reached the product with no saddle."], "states": {"about": "All of these are r²SCAN+rVV10's, unless a key names another method. An atom's number is its place in the cell, and a bonded neighbour is any atom within about 1.3 times the sum of the covalent radii, which at a saddle can be a mere contact. Energies count from the surface before the step, with any arriving gas far away. An imaginary wavenumber is from DFT's curvature along a direction that the optimiser's model gave, so its size is a lower limit. Bader's charges are left out where their basins were doubtful, and on a slab with covalent bonds between like atoms, where their signs can mislead. Löwdin's are on another scale, and are too positive by the electrons that their orbitals miss, as their mean shows. A slab's gap and edges are those of the whole thin slab at its k-points, surface states and underside included, so they aren't the material's own. Those points omit Γ, so they can overstate even the slab's gap, and serve only to compare states. Where a molecule has no bound empty level, its LUMO is a state of its box. The dipole is the whole cell's, and is positive where its positive end is on top.", "in_order": [{"state": "the surface before the step", "is": "a minimum", "bonded_neighbours_Å": {"Ge46": "Si53 2.37, Ge38 2.43, Ge54 2.44, Ge33 2.44"}, "loewdin_charges_e": {"Ge46": -0.12, "mean of all atoms": 0.04}, "gap_eV": {"r²SCAN+rVV10": 1.4, "HSE06-D3(BJ)": 1.83}, "band_edges_from_the_vacuum_eV": {"r²SCAN+rVV10": {"highest_filled": -7.02, "lowest_empty": -5.62}, "HSE06-D3(BJ)": {"highest_filled": -7.37, "lowest_empty": -5.55}}, "dipole_e_Å": -1.41}, {"state": "the arriving gas", "is": "a molecule of F₂", "lengths_Å": {"F83–F84": 1.4}, "bonded_neighbours_Å": {"F83": "F84 1.40", "F84": "F83 1.40"}, "loewdin_charges_e": {"F83": 0.02, "F84": 0.02, "mean of all atoms": 0.02}, "homo_lumo_gap_eV": {"r²SCAN+rVV10": 4.73, "HSE06-D3(BJ)": 7.19}}, {"state": "the path's start", "is": "a minimum", "energy_eV": -0.23, "lengths_Å": {"F83–F84": 1.41, "Ge46–F83": 3.63}, "bonded_neighbours_Å": {"Ge46": "Si53 2.37, Ge38 2.44, Ge54 2.44, Ge33 2.45", "F83": "F84 1.41", "F84": "F83 1.41"}, "loewdin_charges_e": {"Ge46": -0.12, "F83": 0.0, "F84": 0.01, "mean of all atoms": 0.04}, "gap_eV": {"r²SCAN+rVV10": 1.21, "HSE06-D3(BJ)": 1.83}, "dipole_e_Å": -1.4}, {"state": "the saddle", "is": "a saddle", "energy_eV": -0.19, "lengths_Å": {"F83–F84": 1.42, "Ge46–F83": 3.08}, "imaginary_wavenumber_per_cm": 80, "bonded_neighbours_Å": {"Ge46": "Si53 2.37, Ge38 2.45, Ge33 2.46, Ge54 2.46", "F83": "F84 1.42", "F84": "F83 1.42"}, "loewdin_charges_e": {"Ge46": -0.11, "F83": -0.01, "F84": 0.03, "mean of all atoms": 0.04}, "gap_eV": {"r²SCAN+rVV10": 0.65, "HSE06-D3(BJ)": 1.73}, "dipole_e_Å": -1.4}, {"state": "the path's end", "is": "a minimum", "energy_eV": -4.68, "lengths_Å": {"F83–F84": 2.59, "Ge46–F83": 1.96}, "bonded_neighbours_Å": {"Ge46": "F83 1.96, Si53 2.37, Ge33 2.43, Ge38 2.45", "F83": "Ge54 1.86, Ge46 1.96", "F84": "Ge41 1.86"}, "loewdin_charges_e": {"Ge46": 0.35, "F83": -0.4, "F84": -0.53, "mean of all atoms": 0.04}, "gap_eV": {"r²SCAN+rVV10": 1.24, "HSE06-D3(BJ)": 1.6}, "dipole_e_Å": -1.42, "other_bonds_since_the_reactants": "Ge41–F84 and Ge54–F83 formed, and Ge46–Ge54 parted"}]}, "structures": {"about": "Positions in Å of the reacting groups and the atoms that hold them, with the vacuum along +z. The minima and saddles are r²SCAN+rVV10's. The slab is periodic in its plane, so two bonded atoms may be printed a cell apart.", "the path's start": "Ge33 2.76 5.51 12.59; Ge38 -0.03 8.29 12.44; Ge41 4.20 4.12 14.00; Ge46 1.34 6.96 13.96; Si53 0.08 5.37 15.20; Ge54 2.26 8.91 15.09; F83 3.00 6.20 17.10; F84 3.16 4.82 17.32", "the saddle": "Ge33 2.75 5.51 12.60; Ge38 -0.02 8.28 12.45; Ge41 4.20 4.11 14.00; Ge46 1.34 6.95 13.99; Si53 0.09 5.34 15.21; Ge54 2.25 8.94 15.11; F83 2.90 6.09 16.50; F84 3.15 4.95 17.32", "the path's end": "Ge33 2.82 5.43 12.54; Ge38 -0.02 8.33 12.49; Ge41 4.03 4.38 14.40; Ge46 1.16 6.65 13.82; Si53 -0.08 5.20 15.23; Ge54 2.35 9.50 15.44; F83 1.77 7.73 15.34; F84 3.10 5.52 15.54"}, "notes_on_the_results": {"doubts": ["By the path's end, Ge46–Ge54 parted too. The search didn't ask for that, and the energies include it."]}, "run_times": ["r²SCAN+rVV10 relaxation, with the learned potential PET-MAD choosing the steps, 13 runs (80 to 84 atoms): 41 to 479 s each on 16 vCPUs (AMD EPYC, AMD EPYC 9755, Intel Xeon).", "r²SCAN+rVV10 single point, with a search for lower electronic states, 16 runs (80 to 84 atoms): 64 to 469 s each on 16 vCPUs (AMD EPYC, AMD EPYC 9755, Intel Xeon, Intel Xeon 6975P-C).", "search for the lowest product with the learned potential PET-MAD and D3(BJ), 2 runs (82 to 84 atoms): 188 to 265 s each on 16 vCPUs (AMD EPYC, Intel Xeon).", "r²SCAN+rVV10 relaxation of a molecule in the DFT code, with the learned potential PET-MAD choosing the steps (2 atoms): 16 s on 8 vCPUs (AMD EPYC).", "r²SCAN+rVV10 single point of a molecule in the DFT code, with a search for lower electronic states (2 atoms): 18 s on 8 vCPUs (AMD EPYC).", "relaxations with the learned potential PET-MAD and D3(BJ) (82 atoms): 224 s on 8 vCPUs (AMD EPYC).", "search for the step's paths with the learned potential PET-MAD and D3(BJ), 2 runs (84 atoms): 1,434 to 2,464 s each on 16 vCPUs (AMD EPYC, Intel Xeon).", "starts for a second search with the learned potential PET-MAD and D3(BJ), 2 runs (84 atoms): 151 to 254 s each on 8 vCPUs (AMD EPYC).", "searches for saddles and their ends with a learned potential, and not DFT, 2 runs (84 atoms): 93 to 191 s each on one shared H100.", "r²SCAN+rVV10 search for saddles and their ends in the DFT code, with the learned potential PET-MAD choosing the steps, 2 runs (84 atoms): 2,216 to 4,281 s each on 16 vCPUs (AMD EPYC, Intel Xeon).", "rev-vdW-DF2 single point of a molecule in the DFT code, with a search for lower electronic states (2 atoms): 8 s on 8 vCPUs (AMD EPYC).", "RPBE single point of a molecule in the DFT code, with a search for lower electronic states (2 atoms): 5 s on 8 vCPUs (AMD EPYC).", "HSE06-D3(BJ) single point of a molecule in the DFT code, with a search for lower electronic states (2 atoms): 14 s on 8 vCPUs (AMD EPYC).", "ωB97M-V single point of a molecule in the DFT code, with a search for lower electronic states (2 atoms): 33 s on 8 vCPUs (AMD EPYC).", "rev-vdW-DF2 single point, with a search for lower electronic states, 6 runs (82 to 84 atoms): 63 to 200 s each on 16 vCPUs (AMD EPYC, Intel Xeon).", "RPBE single point, with a search for lower electronic states, 6 runs (82 to 84 atoms): 48 to 112 s each on 16 vCPUs (AMD EPYC, Intel Xeon).", "HSE06-D3(BJ) single point, with a search for lower electronic states, 3 runs (82 to 84 atoms): 1,174 to 2,040 s each on 16 vCPUs (Intel Xeon, Intel Xeon Platinum 8488C).", "ωB97M-V single point, with a search for lower electronic states, 2 runs (82 to 84 atoms): 4,751 to 5,113 s each on 16 vCPUs (AMD EPYC 9755).", "r²SCAN+rVV10 force constants by finite differences in the DFT code, 8 runs (82 to 84 atoms): 698 to 1,755 s each on 16 vCPUs (AMD EPYC 9755, Intel Xeon 6975P-C).", "r²SCAN+rVV10 force constants by finite differences in the DFT code (2 atoms): 20 s on 8 vCPUs (AMD EPYC).", "HSE06-D3(BJ) single point, with a search for lower electronic states, 3 runs (82 to 84 atoms): 20 to 31 s each on one H100.", "rev-vdW-DF2 single points on 3 structures in the DFT code, with a search for lower electronic states (84 atoms): 630 s on 16 vCPUs (Intel Xeon).", "RPBE single points on 3 structures in the DFT code, with a search for lower electronic states (84 atoms): 498 s on 16 vCPUs (Intel Xeon).", "HSE06-D3(BJ) single points on 3 structures in the DFT code, with a search for lower electronic states (84 atoms): 61 s on one H100.", "search for open lines to the bond with the learned potential PET-MAD and D3(BJ) (84 atoms): 447 s on 16 vCPUs (Intel Xeon).", "r²SCAN+rVV10 search for a direct attack in the DFT code, with the learned potential PET-MAD choosing the steps (84 atoms): 717 s on 16 vCPUs (AMD EPYC).", "search for an intact product with the learned potential PET-MAD and D3(BJ) (84 atoms): 369 s on 16 vCPUs (AMD EPYC).", "ωB97M-V single point, with a search for lower electronic states (84 atoms): 70 s on one H100."]}